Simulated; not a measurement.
{"formula": "MgAl2S4", "space_group": "R-3m", "property": "point defect", "of": {"defect": "S on Al's site"}, "method": {"name": "r²SCAN+rVV10 supercell at one k-point, searched from several starting structures in PBEsol, corrected for its size, and set against HSE06's band edges", "program": "VASP 6.6.1, with our DFT code for the band edges and the permittivity, and pydefect 0.10.1 for the correction", "known_error": "This sort of defect wasn't checked systematically, but donors' levels deeper than 0.1 eV were 0.4 eV from measured ones on average, and anion vacancies' 0.6 eV, and localised holes were up to 0.8 eV too deep; formation energies were 0.5 eV off for Schottky and Frenkel pairs, nearly all in halides, and a like calculation of neutral oxygen vacancies was 0.8 eV off."}, "notes": ["Charges from +3 to −3 were calculated, in a supercell of 49 atoms whose images lie 9.8 Å apart. There, at one mean-value k-point, away from Γ, VASP relaxed 26 defect structures with PBEsol, and then, with r²SCAN+rVV10, the best at each charge that the defect held. A relaxation stops, often at its first step in the second functional, once it is predicted to gain under 4 meV more in the first or 8 meV in the second, and that gain is counted. One that runs out of steps may have up to 50 meV left. The size correction (after Kumagai and Oba) uses a static permittivity of 5.8 to 8.6 by axis.", "The remaining notes are on the crystal's structure and ground state.", "The gap in r²SCAN+rVV10 is typically 20 to 30% too narrow, by our tests."], "caution": "Some of these results are doubtful; see the notes after them.", "values": {"host_band_gap_eV": 2.98, "stable_charges": null, "transition_levels": [{"charges": "+1/0", "above_valence_band_eV": null, "below_conduction_band_eV": null}, {"charges": "0/-1", "above_valence_band_eV": 1.15, "below_conduction_band_eV": 1.83, "kind": "hole localised at the defect"}, {"charges": "-1/-2", "above_valence_band_eV": 2.13, "below_conduction_band_eV": 0.85}, {"charges": "-2/-3", "above_valence_band_eV": 2.14, "below_conduction_band_eV": 0.84}], "formation_energy_with_fermi_level_at_valence_band_top_eV": {"+1": null, "0": 1.45, "-1": 2.6, "-2": 4.73, "-3": 6.87}, "formation_energy_with_fermi_level_in_mid_gap_eV": 1.11, "growth_for_these_energies": {"favours_the_defect": "most", "chemical_potentials_from_elements_at_0_K_eV": {"S": -0.01, "Al": -3.13}, "in_equilibrium_with": ["the phases into which the crystal would decompose, in its place", "solid Al₂S₃ from the Materials Project", "solid MgS from the Materials Project", "solid MgS₂ (structure by analogy)"]}, "opposite_growth": {"chemical_potentials_from_elements_at_0_K_eV": {"S": -2.1, "Al": 0.0}, "in_equilibrium_with": ["the phases into which the crystal would decompose, in its place", "elemental Al", "solid Al₂S₃ from the Materials Project"], "adds_to_formation_energy_eV": 5.21}, "unpaired_electrons": {"+1": 0, "0": 1, "-1": 0, "-2": 1, "-3": 0}}, "structure": {"cell": {"a": 3.685, "c": 36.643}, "sites": [["Mg", "3a", 0, 0, 0], ["Al", "6c", 0, 0, 0.2369], ["S", "6c", 0, 0, 0.1224], ["S", "6c", 0, 0, 0.2957]], "relaxed_in": "r²SCAN+rVV10", "starting_structure": "a calculated one from the Materials Project"}, "ground_state": {"method": "r²SCAN+rVV10", "program": "our DFT code", "energy_above_hull_meV_per_atom": 38, "magnetic_order": "none"}, "notes_on_the_results": {"notes": ["Aligned by the mean electrostatic potential, HSE06's valence-band top lies 0.43 eV below r²SCAN+rVV10's, and its conduction-band bottom 0.10 eV above r²SCAN+rVV10's, whose gap is 2.45 eV with the supercell's settings. Unless it is said below, a deep level stays put while those edges move, so its depth changes by that edge's shift.", "The level (+1/0) isn't settled, since if the localised hole comes out too deep, it comes out too near the valence band. At the level (0/−1) the hole is localised on and around one S (one with 1 S neighbour). Its energy is taken from the orbital that it empties, in the distorted cell with that orbital filled, since r²SCAN would spread it out, and moves with the valence-band top from r²SCAN to HSE06. In our tests holes that spread this far over their neighbours came out 0.2 to 0.3 eV too deep in a cell of the usual size.", "At a charge of +1, it has 1 S at 1.89 Å, where Al had 4 S at 2.16 to 2.33 Å (of which 3 S are now 2.54 to 2.62 Å away). At a charge of −1, it has 2 S at 2.02 to 2.50 Å, where Al had 4 S at 2.16 to 2.33 Å (of which 2 S are now 2.55 to 3.35 Å away), and lies 0.7 Å off the site. At a charge of −2, with one unpaired electron and 51% of the atoms' spin on one S, it has 1 S at 2.01 Å, where Al had 4 S at 2.16 to 2.33 Å (of which 3 S are now 2.87 to 3.46 Å away), and lies 0.8 Å off the site. At a charge of −3, it has 1 S at 2.14 Å and 2 Al at 2.44 Å, where Al had 4 S at 2.16 to 2.33 Å (of which 3 S are now 2.66 to 3.43 Å away), and lies 1.1 Å off the site, and one S atom has moved 0.9 Å away from the defect's site. At a charge of 0 the defect has the localised hole. 38% of its orbital is on one S, with 47% in all on three more S nearby. The first S's bond to S, of 2.02 Å, shortens by 0.07 Å. Another bond of 2.50 Å, between two S, shortens by 0.24 Å.", "These energies put the crystal 10 meV per atom above its competing phases of other formulas, which is within the functional's error, so it is taken as level with them, which narrows the chemical potentials' range or fixes them.", "The following capture's numbers are only for information, and aren't settled, since the carrier is loosely trapped, and in GaN such a one's emission came out 0.8 eV too low. At a charge of 0 the defect can capture an electron from the conduction-band bottom, which frees 1.83 eV. The atoms then move, by 3.6 amu^½ Å in mass-weighted distance, and give 0.72 eV to phonons, so the emission peaks at 1.12 eV. Of that relaxation, 0.21 eV is the correction for the cell's size, mostly for the ions' polarisation beyond it. The motion and its forces are only those within the cell. By the forces that set off that motion, the phonons' mean energy is 35 meV, and so the Huang–Rhys factor is 21. That makes the band 0.37 eV wide at half its height in the cold, and 0.49 eV at 300 K. The two states' parabolas cross 0.43 eV up, which is the classical barrier to capture without light. Any error in HSE06's gap passes into these energies.", "This method gives each carrier all of its band edge's move from r²SCAN to HSE06, or none of it, though a carrier may really take a part. Carriers that several atoms near the defect share are given none, which may leave the calculated state too low at a charge of +1. So the energy at a charge of +1 turns on that, and isn't settled. That leaves the list of stable charges and the level (+1/0) unsettled.", "These numbers aren't settled, and are only for information. The charges that came out stable are +1, 0, −1, −2 and −3. With the Fermi level at the valence-band top, the formation energy came out at 1.32 eV at a charge of +1. Counted from the valence-band top, the runs put the level (+1/0) at 0.14 eV.", "With the Fermi level less than 0.69 eV below the conduction-band bottom its energy is below zero, so it would form until it had pushed the Fermi level back.", "The size correction reaches 2.3 eV, so the energy at a charge of −3 is less sure. The charge −2 is stable by only 0.01 eV, which is within this method's error, so it may not be stable at all. Only the nearest neighbours are listed, so longer bonds may be left out. HSE06 often makes so wide a gap too narrow, by a few tenths of an eV or, in the widest, by over 2 eV, so levels may lie further from one edge or both than is given, and one just inside the true gap may be missed. The edges' error also passes into the formation energies of charged states, and of those with a shallow or localised carrier.", "The remaining notes are on the crystal's structure and ground state.", "The crystal lies 38 meV per atom above another structure of this formula, a measured one (COD 1536643) in space group Pnma."]}, "run_times": {"this_property": ["Our DFT code, r²SCAN single point, 2 runs (7 atoms): 4 s (100 k-points) and 5 s (256 k-points) on 4 vCPUs (AMD EPYC).", "Our DFT code, r²SCAN single point with band energies, 2 runs (7 atoms, 100 k-points): 4 s (bands at 19 k-points) and 5 s (bands at 59 k-points) on 4 vCPUs (AMD EPYC).", "Our DFT code, HSE06 single point with band energies (7 atoms, 100 k-points, bands at 2 k-points): 28 s on 16 vCPUs (AMD EPYC).", "Our DFT code, r²SCAN single point with band energies (7 atoms, 128 k-points, bands at 4 k-points): 8 s on 4 vCPUs (AMD EPYC).", "Our DFT code, r²SCAN DFPT Γ-point phonons, permittivity and Born charges with their ground state (7 atoms, 121 k-points, further k-points of its own for the field's response): 15 s on 16 vCPUs (AMD EPYC).", "pydefect, finite-size charge corrections, 35 runs: 2 to 4 s each on 4 vCPUs (AMD EPYC), summing to 80 s.", "Its runs, timed or not, include those on the perfect crystal, and any on an element, but not those behind its hull of competing phases."]}}